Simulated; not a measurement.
{"film": "amorphous In–Ga–Zn oxide (In:Ga:Zn = 3:1:1)", "defect": "an oxygen vacancy", "method": "Plane-wave PAW DFT in VASP 6.6.1, with the potentials In_d, Ga_d_GW, Zn, O and H, at 450 eV, in a periodic amorphous cell of about 72 metal atoms, made self-consistent at the one k-point (¼, ¼, ¼). Each run begins with a rough one in PBEsol, which in a charged cell gives a BRMIX warning, as it starts from neutral atoms. Every run is a single point at a structure that r²SCAN relaxed in our DFT code, in a cell that a learned potential had quenched. A defect's structure is a minimum from a search about one site. It needn't be the lowest there, nor its charge the stable one. The cell has one defect for about 100 O, and a uniform background cancels any charge. Its O are matched to the perfect film's by the least movement, which also names any vacant site, and a distance from the defect is from the nearest of that site and its H. r²SCAN and LAK are meta-GGAs, and HSE06 is a screened hybrid. A shift is a core electron's binding energy, as XPS sees it, less its element's mean in the perfect cell. An initial-state shift has no hole, and is that of the depth of r²SCAN's 1s level, for the metals too. A shift with the hole comes from the cost in total energy of taking an electron from one atom's O 1s, In 3d, Ga 2p or Zn 2p shell and out of the cell, while the valence electrons relax, without spin, and the atoms and the other core electrons are held. That cost less the 1s level's depth is set against its mean over eight O, or two atoms of that metal, drawn at random from the perfect cell, and the difference is added to the initial-state shift. A defect's cell is aligned with the perfect one on the levels of the half of the atoms that lie furthest from the defect. The atoms described are any hydroxyl's O, the nearest metal to any H on metal and, where electrons are trapped, the nearby metal or pair of metals whose spheres gain most s electrons in r²SCAN. Beside an H, those must also match the metals that hold the electrons in our DFT code. If that leaves no O or no metal, the most changed one is added, which is that within 4 Å whose 1s level the defect moves most, up or down. In, Ga and Zn count as bonded to O within 2.65, 2.35 and 2.5 Å, and to H within 2.45, 2.2 and 2.25, and H to O within 1.3.", "film's_making": "The film is modelled by 8 cubic, periodic and stoichiometric cells of 168 atoms, with no surface and no hydrogen of their own. A learned potential cooled each from a melt, at 10 K/ps from 1,900 to 700 K, at no pressure. r²SCAN relaxed the cells to zero pressure, though a cube keeps a shear stress of about 1 GPa, and aged them: it put a vacancy (neutral, and +2) or a proton at each O, or a hydride beside each metal atom, relaxed, undid that and relaxed again, and kept any form that was over 0.04 eV lower with no O–O or metal–metal bond. A wider search can still find lower ones. A sputtered or ALD film isn't made so, and its structure may differ.", "known_errors": "An initial-state shift can have the wrong sign beside a defect: in our first 450 or so defects, r²SCAN's hole added 0.4 to 1.0 eV at a hydroxyl, and took 0.3 to 1.0 eV from a metal with trapped electrons, 0.2 ± 0.1 from a hydride's metal and 0.1 ± 0.2 from an O beside a vacancy. Beside a charged defect that was alone, with no free carriers, the shifts would be roughly 0.2 eV higher for each positive charge and lower for each negative one, which can be 100% of them, and that isn't added. The few drawn atoms leave the zero of the shifts with a hole unsure by about 0.04 eV, or 8% of a shift of 0.5 eV. In five defects' cells, a cutoff of 600 eV or four k-points moved r²SCAN's shifts by at most 0.01 eV, or 2% of their mean size. Between gases, such shifts were within about 5% of those of PySCF with all electrons, though each metal had only two or three gases. No larger cell was tried, and no second code has repeated a film.", "lab_check": "Against hydroxyls' measured O 1s shifts in eight crystalline hydroxides and oxyhydroxides, r²SCAN's were 14% (0.16 eV) off on average, mostly too small, which passes our bar of 25%. LAK's and HSE06's were 12% off. In amorphous InGaZnO₄, ZnGa₂O₄ and ZnAl₂O₄, seven separations of O 1s from a metal's line, less the same in that metal's own oxide, were 92% (0.23 eV) off in r²SCAN, which misses that bar, though the sources themselves scatter by 0.1 to 0.3 eV. The shifts of metal–metal bonds in GaSe and InSe had the right sign and were 33% too small, but are too few for a test. No shift at a vacancy or a hydride was checked.", "series": "XPS shifts: oxygen vacancies in amorphous In–Ga–Zn oxide (In:Ga:Zn = 3:1:1)", "cell": {"name": "cell 8, site 123", "atoms_with_no_defect": "In42 Ga14 Zn14 O98", "side_Å": 12.97, "film's_density_g/cm³": 6.27}, "charge": "0", "metals_about_the_vacant_site_in_the_perfect_film": "In4", "atoms_within_4_Å_of_the_defect_or_described_below,_by_their_numbers_in_this_cell,_xyz_in_Å": "the vacant site: 0.00 0.00 0.00; In 11: -1.40 1.04 -0.37; In 25: 1.42 1.26 -0.01; O 83: -1.92 -0.62 1.08; In 32: -0.30 -1.91 1.28; In 13: 0.19 -0.92 -2.63; O 136: 1.82 0.30 -2.31; O 124: -1.76 -1.61 -1.79; O 93: 3.01 0.01 0.16; O 122: 1.22 2.04 2.10; O 133: 0.61 -2.72 -1.75; O 78: -1.93 2.47 1.17; O 129: 1.51 -2.90 1.30; O 127: -1.27 2.70 -1.96; O 80: 2.13 -0.60 2.88; O 128: -3.23 0.94 -1.38; Zn 63: -0.59 2.71 2.61; O 86: 2.27 2.93 -0.95; O 163: -1.11 -3.66 0.45", "about_this_form": ["This form is a minimum in r²SCAN, but not in HSE06. Relaxing it in HSE06 in our DFT code led to another structure, with a move of 0.7 Å and a formation energy about 0.1 eV lower. All values here, HSE06's included, are at r²SCAN's structure.", "The film doesn't go back once this defect is undone, so its changes include a lasting rearrangement."], "atoms": [{"line": "O 1s of atom 83", "is": "the most changed O within 4 Å", "neighbours_(and_how_many_O_each_metal_has)": "In at 2.08 Å (4 O), In at 2.26 Å (4 O), In at 2.26 Å (6 O)", "from_the_defect_Å": 2.29, "in_the_perfect_film": "In at 2.10 Å (5 O), In at 2.12 Å (5 O), In at 2.16 Å (6 O)", "moved_from_there_Å": 0.98, "initial-state_shift_in_r²SCAN_eV": -0.13, "of_which_the_change_from_the_perfect_film_eV": 0.62, "shift_with_the_hole_eV": {"r²SCAN": -0.62, "LAK": -0.63, "HSE06": -0.62}}, {"line": "In 3d of atom 25", "is": "a metal with a share of the trapped electrons", "neighbours": "O at 2.03, 2.10, 2.26 and 2.52 Å; nearest metal In at 2.85 Å", "from_the_defect_Å": 1.89, "in_the_perfect_film": "O at 2.03, 2.03, 2.13, 2.13 and 2.59 Å; nearest metal Ga at 3.26 Å", "moved_from_there_Å": 0.29, "s_electrons_gained_in_r²SCAN": 0.09, "initial-state_shift_in_r²SCAN_eV": 0.32, "of_which_the_change_from_the_perfect_film_eV": 0.07, "shift_with_the_hole_eV": {"r²SCAN": -0.18, "LAK": -0.22, "HSE06": -0.21}}, {"line": "In 3d of atom 11", "is": "a metal with a share of the trapped electrons", "neighbours": "O at 2.09, 2.17, 2.26 and 2.31 Å; nearest metal In at 2.85 Å", "from_the_defect_Å": 1.78, "in_the_perfect_film": "O at 2.04, 2.10, 2.12, 2.19 and 2.29 Å; nearest metal Ga at 3.02 Å", "moved_from_there_Å": 0.48, "s_electrons_gained_in_r²SCAN": 0.08, "initial-state_shift_in_r²SCAN_eV": 0.42, "of_which_the_change_from_the_perfect_film_eV": 0.42, "shift_with_the_hole_eV": {"r²SCAN": -0.08, "LAK": -0.1, "HSE06": -0.12}}], "other_atoms_within_4_Å": {"columns": "the atom (and its neighbours), its distance from the defect in Å, its initial-state shift in r²SCAN, and the change in that from the perfect film, in eV", "rows": ["In 32 (4 O, was 5 O) 2.32 0.24 -0.07", "In 13 (5 O, was 6 O) 2.79 0.40 0.17", "O 136 (In3Ga) 2.96 0.15 -0.38", "O 124 (InGa2) 2.98 0.31 0.07", "O 93 (In2Ga) 3.01 -0.28 -0.04", "O 122 (In2GaZn) 3.17 0.20 -0.13", "O 133 (In3) 3.29 -0.10 -0.10", "O 78 (In3Zn) 3.35 0.71 0.14", "O 129 (In2Zn) 3.51 -0.11 0.07", "O 127 (In4) 3.57 -0.27 -0.47", "O 80 (InGa2, was In2Ga2) 3.63 0.01 -0.47", "O 128 (In2Ga, was InGa) 3.63 -0.17 0.60", "Zn 63 (4 O) 3.81 0.10 -0.04", "O 86 (In3) 3.83 -0.21 -0.07", "O 163 (InGaZn) 3.85 -0.56 -0.36"]}, "initial-state_shifts_in_r²SCAN_of_the_cell's_97_O": {"mean_change_from_the_perfect_film_of_the_13_within_4_Å_eV": -0.04, "greatest_eV": {"here": 0.9, "at_the_same_sites_in_the_perfect_film": 0.95}, "number_over_+0.8_eV": {"here": 1, "at_the_same_sites_in_the_perfect_film": 1}}, "mean_seconds_for_one_hole_on_16_vCPUs,_with_the_last_two_starting_from_r²SCAN's_orbitals": {"the start in PBEsol": 244, "r²SCAN": 436, "LAK": 554, "HSE06": 2660}, "run_times": ["r²SCAN ground state, with core levels and field gradients, in VASP, 2 runs (167 to 168 atoms): 690 to 718 s each on 16 vCPUs (AMD EPYC).", "single points with a core hole in r²SCAN, then LAK, then HSE06, in VASP, 3 runs (167 atoms): 3,256 to 4,307 s each on 16 vCPUs (AMD EPYC, Intel Xeon).", "LAK ground state, with core levels and field gradients, in VASP (167 atoms): 806 s on 16 vCPUs (AMD EPYC).", "HSE06 ground state, with core levels and field gradients, in VASP (167 atoms): 2,117 s on 16 vCPUs (AMD EPYC)."]}